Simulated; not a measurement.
{"formula": "Cu3Fe4V6O24", "space_group": "P-1", "property": "magnetic ground state among collinear orders", "method": {"name": "r²SCAN+U (U = 3 eV on Cu, 2.5 eV on Fe and 1 eV on V)", "program": "dft", "known_error": "On oxides and halides with a U in our tests, it told rightly whether a magnet has a net moment or is an antiferromagnet in 158 of 184, missed measured ordered moments by 0.3 μB on average, and gave an order to 10 of 11 that really have none. Its competing phases and elements may have used one too. Put on one zero, their energies agreed within 0.13 meV per atom in nine of ten, but about one magnetic run in fifty ended in another state."}, "notes": ["The moments are spins alone, and a site's is that within a sphere whose radius is about 0.4 of its atom's shortest bond.", "A label such as Cu1 counts that element's sites, in the structure's order.", "In our tests on ten oxides and oxychlorides of divalent Cu, the gap in r²SCAN with a U missed measured ones by 0.4 eV on average, and was from 1.0 too narrow to 0.4 too wide.", "Where Cu is beyond divalent, the gap and the moments can be false: r²SCAN with a U gave both to LaCuO₃, whose films are paramagnetic metals (Wang et al., arXiv:2504.07369, 2025)."], "caution": "Some of these results are doubtful; see the notes after them.", "values": {"magnetic_order": "antiferromagnetic", "kind_of_order_is_decided_in_this_method": true, "net_moment_μB_per_formula_unit": 0.0, "site_moments_μB": {"Cu1": [0.72, -0.72], "Cu2": [0.72, -0.72], "Fe1": [3.92, -3.92], "Fe2": [3.88, -3.88], "O3": [0.05, -0.05], "O4": [0.04, -0.04], "O5": [0.05, -0.05], "O7": [0.08, -0.08], "O8": [0.05, -0.05], "O10": [0.05, -0.05], "O11": [0.12, -0.12]}, "list_of_orders": [{"order": "spins opposed in half of the Cu2–Fe1 pairs at 3.07 Å, none of the Fe1–Fe1 pairs at 3.16 Å and all of the Fe1–Fe2 pairs at 4.71 Å", "energy_meV_per_magnetic_atom": -10.9}, {"order": "the ground state's order (spins opposed in all of the Cu2–Fe1 pairs at 3.07 Å and all of the Fe1–Fe1 pairs at 3.16 Å)", "energy_meV_per_magnetic_atom": -10.3}, {"order": "spins opposed in half of the Cu2–Fe1 pairs at 3.07 Å, none of the Fe1–Fe1 pairs at 3.16 Å and none of the Fe1–Fe2 pairs at 4.71 Å", "energy_meV_per_magnetic_atom": -9.9}, {"order": "Cu opposed to Fe (spins opposed in all of the Cu2–Fe1 pairs at 3.07 Å and none of the Fe1–Fe1 pairs at 3.16 Å)", "energy_meV_per_magnetic_atom": -5.3}, {"order": "parallel spins", "energy_meV_per_magnetic_atom": 0}]}, "structure": {"cell": {"a": 6.575, "b": 8.037, "c": 9.766, "alpha": 106.22, "beta": 103.91, "gamma": 102.19}, "sites": [["Cu", "1a", 0, 0, 0], ["Cu", "2i", 0.2766, 0.7916, 0.2886], ["Fe", "2i", 0.0432, 0.7061, 0.5108], ["Fe", "2i", 0.3797, 0.4477, 0.1094], ["V", "2i", 0.1083, 0.6037, 0.8364], ["V", "2i", 0.2213, 0.1548, 0.7709], ["V", "2i", 0.4097, 0.2309, 0.377], ["O", "2i", 0.0044, 0.2126, 0.6693], ["O", "2i", 0.0754, 0.5579, 0.6459], ["O", "2i", 0.1252, 0.5209, 0.149], ["O", "2i", 0.1293, 0.8183, 0.92], ["O", "2i", 0.1835, 0.9385, 0.6853], ["O", "2i", 0.2088, 0.1915, 0.955], ["O", "2i", 0.2355, 0.2796, 0.4731], ["O", "2i", 0.2996, 0.0153, 0.2532], ["O", "2i", 0.3312, 0.5379, 0.9246], ["O", "2i", 0.3413, 0.7373, 0.49], ["O", "2i", 0.44, 0.3671, 0.2724], ["O", "2i", 0.4757, 0.2694, 0.7699]], "relaxed_in": "r²SCAN+U (U = 3 eV on Cu, 2.5 eV on Fe and 1 eV on V)", "starting_structure": "a measured one from the Crystallography Open Database"}, "ground_state": {"method": "r²SCAN+U", "program": "dft", "energy_above_hull_meV_per_atom": 0}, "notes_on_the_results": {"notes": ["By their coarse meshes of k-points, the list's energies can be several meV off.", "Spins are opposed in all of the Cu2–Fe1 pairs at 3.09 Å and in all of the Cu2–Fe2 pairs at 3.13 Å.", "This is the lowest state found from 61 collinear starts. The list's distances and energies, per Cu or Fe atom, are from rougher runs with fewer k-points, on the structure relaxed from parallel spins. With the two compared states relaxed and with the full k-points, this state lies 11.4 meV per Cu or Fe atom below parallel spins. The order that is lowest in the list has no final run to set against this one, so the pattern of the opposed spins is in doubt. The list leaves out further states, from −9.7 up.", "The electrons with a U may settle in several states, and this is the lowest that a search found in this cell."]}}